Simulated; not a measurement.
{"formula": "KAgGeF6", "space_group": "P312", "property": "spin–orbit splittings at the band edges", "method": {"name": "r²SCAN with spin–orbit coupling", "program": "dft", "known_error": "In our tests on 11 semiconductors with no atom heavier than tellurium, r²SCAN's split-off energies were typically 5% under the measured ones (in Carrier and Wei, arXiv:cond-mat/0403409), while its gaps are usually too narrow, and its spin splittings have had only one test against measurement (Sakano et al., arXiv:1205.3005)."}, "notes": ["The bands, and so the gap, were made self-consistent with spin–orbit coupling, with no atom moved.", "The remaining notes are on the crystal's structure and ground state.", "r²SCAN puts Cu's and Ag's filled d levels too high, so such a compound's gap is typically 1 to 2 eV too narrow, and can close."], "structure": {"cell": {"a": 5.827, "c": 5.113}, "sites": [["K", "1a", 0, 0, 0], ["Ag", "1d", "1/3", "2/3", 0.5], ["Ge", "1f", "2/3", "1/3", 0.5], ["F", "6l", 0.4124, 0.079, 0.7024]], "relaxed_in": "r²SCAN", "starting_structure": "a calculated one from the Alexandria database"}, "values": {"r²SCAN_gap_without_the_coupling_eV": 3.41, "r²SCAN_gap_with_the_coupling_eV": 3.29, "valence_top_at": "A", "conduction_bottom_at": "Γ", "valence_spin_splitting_meV": 0, "valence_spin_splitting_coefficient_α_eV_Å": "under 0.05", "conduction_spin_splitting_meV": 0, "conduction_spin_splitting_coefficient_α_eV_Å": "under 0.05"}, "ground_state": {"method": "r²SCAN", "program": "dft", "energy_above_hull_meV_per_atom": 23, "magnetic_order": "none"}, "notes_on_the_results": {"notes": ["Without the coupling, neither edge is a threefold level that lies clear of the other bands, so no split-off energy is given.", "Spins at the valence edge: the band's two branches lie within 1 meV of each other. Near A they have no splitting that is linear in k, or one with a coefficient under 0.05 eV Å.", "Spins at the conduction edge: the band's two branches lie within 1 meV of each other. Near Γ they have no splitting that is linear in k, or one with a coefficient under 0.05 eV Å."]}, "run_times": {"this_property": ["r²SCAN+SOC single point with band energies (9 atoms, 80 k-points, with a search for the band edges over many further k-points): 15 s on 16 vCPUs (AMD EPYC)."]}}